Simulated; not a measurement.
{"formula": "La4MnZn", "space_group": "C2/m", "property": "electric field gradients and quadrupole couplings", "method": {"name": "r²SCAN", "program": "dft", "known_error": "In our tests on 74 crystals, none a known magnet or with a U, 83 quadrupole couplings lay typically 10% from the measured ones, but small ones can be far off, and in four salts with nearly degenerate d orbitals Fe's Mössbauer splittings were mostly 1.6 to 3 times too large."}, "notes": ["The gradients are for atoms at rest. Vzz is the tensor's principal value of largest size. A coupling is the size of eQVzz/h, for the isotope's tabulated quadrupole moment Q (Stone, IAEA, INDC(NDS)-0833, 2021). A site's number counts its element's sites in the structure's order.", "The gradients are those of the magnetic state, whose order, uneven filling of the orbitals or slight distortion can give a site a gradient or an asymmetry that the structure's symmetry forbids. Where it makes a site's atoms differ, the largest is given. An NQR line leaves out the hyperfine field of that order, which would split it.", "The remaining notes are on the crystal's structure and ground state.", "r²SCAN can give a metal moments that are too large, or that the real one lacks, and can choose the wrong order."], "caution": "Some of these results are doubtful; see the notes after them.", "values": {"sites": {"La1": {"Vzz_1e21_V_per_m2": -16.3, "asymmetry": 0.3, "isotope": "139La", "quadrupole_coupling_size_MHz": 81.4, "highest_NQR_line_MHz": 17.3}, "La2": {"Vzz_1e21_V_per_m2": -7.55, "asymmetry": 0.55, "isotope": "139La", "quadrupole_coupling_size_MHz": 37.6, "highest_NQR_line_MHz": 7.8}, "La3": {"Vzz_1e21_V_per_m2": 13.7, "asymmetry": 0.43, "isotope": "139La", "quadrupole_coupling_size_MHz": 68.2, "highest_NQR_line_MHz": 14.3}, "La4": {"Vzz_1e21_V_per_m2": -9.65, "asymmetry": 0.44, "isotope": "139La", "quadrupole_coupling_size_MHz": 48.1, "highest_NQR_line_MHz": 10.1}, "Mn": {"Vzz_1e21_V_per_m2": 2.09, "asymmetry": 0.3, "Vzz_axis": "along b (towards a neighbouring Mn)", "isotope": "55Mn", "quadrupole_coupling_size_MHz": 16.7, "highest_NQR_line_MHz": 4.92}, "Zn": {"Vzz_1e21_V_per_m2": 1.96, "asymmetry": 0.34, "isotope": "67Zn", "quadrupole_coupling_size_MHz": 5.77, "highest_NQR_line_MHz": 1.69}}}, "structure": {"cell": {"a": 17.776, "b": 5.214, "c": 8.591, "beta": 114.64}, "sites": [["La", "4i", 0.0533, 0, 0.7143], ["La", "4i", 0.185, 0, 0.2661], ["La", "4i", 0.328, 0, 0.0328], ["La", "4i", 0.4048, 0, 0.5739], ["Mn", "4g", 0, 0.2552, 0], ["Zn", "4i", 0.2051, 0, 0.6447]], "relaxed_in": "r²SCAN", "starting_structure": "a guess, made by putting other elements into a known structure and scaling its cell"}, "ground_state": {"method": "r²SCAN", "program": "dft", "energy_above_hull_meV_per_atom": null, "magnetic_order": "antiferromagnetic"}, "notes_on_the_results": {"notes": ["By Löwdin's projections, Mn's d orbitals hold 5.40 electrons, and dxy + dx²−y² − (dxz + dyz)/2 − dz² is 0.00, with z along the axis of Vzz. These counts move charge from anions to cations, so they compare only between sites with like neighbours, and to about 0.03 electron. A positive imbalance makes Vzz more positive, but uneven p orbitals, which aren't counted, often outweigh it.", "At La1, La2, La3, La4 and Zn, a coarser mesh of k-points may change the gradient by up to a quarter, or by 0.04 × 10²¹ V/m² where it is small.", "The remaining notes are on the crystal's structure and ground state.", "The crystal's relaxation began in space group C2/c with 12 atoms in the primitive cell, and didn't keep that symmetry."]}, "run_times": {"this_property": ["r²SCAN single point with electric field gradients, 2 runs (24 atoms, spin-polarised): 5.8 min (160 k-points) and 31 min (280 k-points) on 16 vCPUs (Intel Xeon).", "r²SCAN single point (24 atoms, 168 k-points, spin-polarised): 13 min on 16 vCPUs (Intel Xeon).", "Together these used 13 vCPU-hours."]}}